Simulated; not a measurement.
{"formula": "Sc9Ni5Ge8", "space_group": "Immm", "property": "a calculation that gave no result", "of": {"calculation": "the vibrations' shifts with pressure"}, "method": {"name": "the vibrations' shifts with pressure, for the crystal as relaxed in r²SCAN", "program": "dft"}, "structure": {"cell": {"a": 3.926, "b": 8.983, "c": 21.049}, "sites": [["Sc", "2a", 0, 0, 0], ["Sc", "4j", 0.5, 0, 0.2253], ["Sc", "4j", 0.5, 0, 0.3884], ["Sc", "8l", 0, 0.2995, 0.4145], ["Ni", "2c", 0.5, 0.5, 0], ["Ni", "8l", 0, 0.2261, 0.1946], ["Ge", "4g", 0, 0.3223, 0], ["Ge", "4i", 0, 0, 0.1323], ["Ge", "8l", 0, 0.1402, 0.305]], "relaxed_in": "r²SCAN", "starting_structure": "a calculated one from the Materials Project"}, "ground_state": {"method": "r²SCAN", "program": "dft", "energy_above_hull_meV_per_atom": 61, "magnetic_order": "none"}, "notes_on_the_results": {"notes": ["It was stopped before it finished."]}, "run_times": {"this_calculation": ["r²SCAN relaxation in a fixed cell, 6 runs (22 atoms, 320 k-points): from 32 s (2 steps) to 2.0 min (5 steps) on 16 vCPUs, summing to 9.0 min.", "r²SCAN DFPT Γ-point phonons with their ground state, unfinished (22 atoms, 320 k-points): 5.0 h on 16 vCPUs (Intel Xeon).", "Together these used 82 vCPU-hours."]}}